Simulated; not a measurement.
{"title": "Selective deposition: the packing of a layer of BuPO₃H₂ [butylphosphonic acid] on Si(100)-(2×1), with one H on each dimer atom", "series": [{"series": "Selective deposition: a layer of BuPO₃H₂ [butylphosphonic acid] on each surface", "what_changes": "the surface"}, {"series": "Selective deposition: a layer of each inhibitor on Si(100)-(2×1), with one H on each dimer atom", "what_changes": "the inhibitor"}], "layer": "a layer of PC₄H₁₀O₃ from BuPO₃H₂, held by O–Si bonds, in place of some of the face's H", "equation": "BuPO₃H₂ + H* → PC₄H₁₀O₃* + H₂", "notation": "A star marks what is bound to the surface.", "method": {"slab": "The slab was cut from the bulk crystal, with 7 atomic layers and an H-capped back. The lowest 2 layers and their H are held. For this record DFT relaxed all but the 32 held atoms of the slab's 80 (Si₅₆H₂₄), in a periodic cell of 10.87 by 10.87 Å at 90° (1.18 nm²) that is 32.5 Å high.", "dft": "Plane-wave PAW DFT, with a cutoff of 540 eV (around which the plane waves fade out), a 2×2 mesh of k-points shifted from Γ by 0.5 and 0.5 of a step, Gaussian smearing of 0.01 eV and a dipole correction. Each gas is one molecule in a box, at the same cutoff. Structures were converged on r²SCAN+rVV10's own forces, nearly always to 0.04 eV/Å, and to 0.1 unless a doubt says otherwise, by our optimiser, in which a learned potential only chooses the next point. Each energy is then a single point with a search for lower electronic states, magnetic ones included. The values in HSE06-D3(BJ), optB88-vdW, rev-vdW-DF2 and ωB97M-V are such single points on r²SCAN+rVV10's structures, and not those methods' own minima or saddles.", "form": "Its form is the product of a first reaction on the clean face: coupling of its O–H with the face's Si–H, which frees H₂. Our rule on r²SCAN+rVV10's rates picked it as the likeliest to last, of the forms that were calculated.", "search": "Molecules were added one at a time, from 549 starts in all, which the potential PET-MAD (PET-MAD-S 1.6, learned from r²SCAN without spin), with D3(BJ) added, relaxed and ranked. In that search each took the lowest site that was left, and the earlier ones kept theirs, though DFT may have preferred other sites at each coverage. The best were also annealed from 450 K with a second learned potential. At each listed coverage DFT took a few steps from the best few of each search, and relaxed the lowest. A lower packing may exist.", "lower_forms": "In r²SCAN+rVV10, the search for a precursor's reactions on this layer found the cell with 5 molecules 0.11 eV lower and the layer with a hole 0.11 eV lower. DFT relaxed each such form, in which molecules or protons have moved. The energies below are the lowest forms', but the structures, their other properties and the run times are the first search's."}, "known_errors": ["This method's transition states missed our check against measurements: r²SCAN+rVV10 put 18 of 19, mostly of small molecules on silicon and metals, lower against the gas than experiments do, and was off by 0.38 eV on average (76% of their mean size, or 3.7 decades in a rate at 250 °C), and rev-vdW-DF2 by 0.30 eV (59%). A second check judged r²SCAN+rVV10's mean errors by pass marks that we fixed beforehand. Its measurements are mostly of small molecules, and its desorptions mostly of weakly bound ones, near 200 K. The 55 free-energy barriers to desorption from metals were 22% off, mostly too high, which passes, but is no better than guessing one value for all (rev-vdW-DF2 was 30% off, mostly too low, and misses). Without Au and Ag r²SCAN+rVV10's error is 32%, which would miss. The 31 on bare oxides and graphite were 18% off, which passes (rev-vdW-DF2 was 29% off, and misses). The 20 prefactors of desorption were 1.5 decades off, mostly too high, which only just passes, but is no better than guessing one value for all. The 16 free-energy barriers to a first reaction on metals were 26% off, mostly too low, which misses (rev-vdW-DF2 was 26% off, mostly too low, and misses). The 14 free-energy barriers to a layer's decomposition on metals were 51% off, mostly too high, which misses, and is no better than guessing one value for all (rev-vdW-DF2 was 50% off, and misses). The worst was four times too high, in a perfect layer that left its fragments no free site, and 3 more layers gave no value. The 10 chances that a precursor reacts at a collision were 4.2 decades off, too high in 8, which misses, and is no better than guessing one value for all (rev-vdW-DF2 was 4.0 decades off, too high in 8, and misses). About half of those references are our estimates from the dose that saturates a face, whereas the calculation is for its best site. The 12 chances that H₂ or CH₄ reacts at a collision with a metal were 1.6 decades off, too high in 12, which passes (rev-vdW-DF2 was 1.0 decades off, too high in 10, and passes). The 43 full layers' densities were 27% off, which misses. On metals the outcome was right for 42 of 43 molecules that react on heating, and 18 of 27 that leave whole, which misses. Another 5 of its slowest cases hadn't ended. No rate was checked for a precursor of Mo, Ru or Hf, on a native oxide, or for any precursor on a layer.", "Of 30 random early layers that were searched again, twice as hard and from another seed, 28 (nine on conductors) were compared in r²SCAN+rVV10, as the other two had since been given another form. The full layer's count changed in 10 (36%), by one molecule in seven and by two in three, so its density is rough. At the same coverage the mean energy of adding moved by 0.05 eV on average (4% of its mean size), either way. The first molecule's moved by over 0.1 eV in five, and by 0.69 eV (32%) at most.", "This is the flat monohydride, whereas a wafer that was last cleaned in HF is rougher and richer in H.", "Every molecule takes one form, that of the first on the clean face, and counts only if it lies about as close to the face as that. Later reactions, such as further bonds to the face or cross-links, are left out, as are the barriers to adding each molecule. The cell holds a whole number of molecules, so the density comes in steps of 0.85 per nm². A real layer has disorder and gaps that so small a cell can't show.", "Energies are electronic ones, extrapolated to no smearing, with no zero-point, thermal or entropy terms and no spin–orbit coupling. They hold for this slab and coverage, and the slab's size wasn't varied for this case.", "These are calculated steps on ideal slabs, and no forecast of whether or where a film grows, even where the methods agree. A rule that we built on such steps called 22 of 50 published cases of selective deposition rightly (44%), where always saying “no selectivity” gets 25.", "Our H-terminated Si(100) is taken to keep all its H, but a dimer's loss of H₂ costs only 2.2 eV on average in r²SCAN+rVV10. So a hot face has some bare dimers, whose reactions are left out, and can outweigh those that are given."], "coverages": {"about": "An energy of adding is the equation's, for each molecule that was added since the row before, and is negative where that is favourable. Heights are those of each molecule's top atom above the clean face's four highest heavy atoms. The hidden share and the widest opening (a circle's diameter) are of the molecules' van der Waals spheres, seen from straight above. The spacing is the mean distance to the nearest molecule's foot. Charges are Bader's, for each molecule's largest fragment. All but the energies are r²SCAN+rVV10's.", "in_order": [{"molecules": 0, "per_nm2": 0.0, "dipole_e_Å": 0.04, "levels_from_the_vacuum_eV": {"highest_filled": -5.24, "lowest_empty": -3.56}}, {"molecules": 1, "per_nm2": 0.8, "energy_of_adding_eV": {"r²SCAN+rVV10": -1.17, "rev-vdW-DF2": -1.15, "optB88-vdW": -1.35, "HSE06-D3(BJ)": -1.19, "ωB97M-V": -1.27}, "bonds_to_the_face": {"O–Si": {"for_each_molecule": 1.0, "mean_Å": 1.69}}, "heights_Å": [5.6], "spacing_Å": 10.9, "hidden_share": 0.32, "widest_opening_Å": 7.7, "charge_e": -0.89, "dipole_e_Å": 0.32, "levels_from_the_vacuum_eV": {"highest_filled": -4.82, "lowest_empty": -3.18}}, {"molecules": 2, "per_nm2": 1.7, "bonds_to_the_face": {"O–Si": {"for_each_molecule": 1.0, "mean_Å": 1.7}}, "heights_Å": [5.5, 5.7], "spacing_Å": 4.8, "hidden_share": 0.63, "widest_opening_Å": 4.1, "charge_e": -0.88, "dipole_e_Å": 0.46, "levels_from_the_vacuum_eV": {"highest_filled": -4.59, "lowest_empty": -2.98}}, {"molecules": 3, "per_nm2": 2.5, "bonds_to_the_face": {"O–Si": {"for_each_molecule": 1.0, "mean_Å": 1.69}}, "heights_Å": [5.9, 7.1, 8.9], "spacing_Å": 5.2, "hidden_share": 0.76, "widest_opening_Å": 3.9, "charge_e": -0.88, "dipole_e_Å": 0.51, "levels_from_the_vacuum_eV": {"highest_filled": -4.51, "lowest_empty": -2.93}}, {"molecules": 4, "per_nm2": 3.4, "bonds_to_the_face": {"O–Si": {"for_each_molecule": 1.0, "mean_Å": 1.67}}, "heights_Å": [6.2, 7.3, 8.1, 8.2], "spacing_Å": 3.6, "hidden_share": 0.95, "widest_opening_Å": 1.3, "charge_e": -0.87, "dipole_e_Å": 0.03, "levels_from_the_vacuum_eV": {"highest_filled": -5.21, "lowest_empty": -3.67}}, {"molecules": 5, "per_nm2": 4.2, "bonds_to_the_face": {"O–Si": {"for_each_molecule": 1.0, "mean_Å": 1.67}}, "heights_Å": [7.8, 7.9, 8.0, 8.6, 8.7], "spacing_Å": 3.7, "hidden_share": 0.97, "widest_opening_Å": 1.3, "charge_e": -0.87, "dipole_e_Å": 0.33, "levels_from_the_vacuum_eV": {"highest_filled": -4.75, "lowest_empty": -3.22}}, {"molecules": 6, "per_nm2": 5.1, "is": "the full layer", "bonds_to_the_face": {"O–Si": {"for_each_molecule": 1.0, "mean_Å": 1.68}}, "heights_Å": [7.8, 8.3, 8.5, 8.8, 8.8, 8.8], "spacing_Å": 3.5, "hidden_share": 1.0, "widest_opening_Å": 0.1, "dipole_e_Å": 0.47, "levels_from_the_vacuum_eV": {"highest_filled": -4.54, "lowest_empty": -2.98}}, {"molecules": 7, "per_nm2": 5.9, "is": "one more than the full layer", "bonds_to_the_face": {"O–Si": {"for_each_molecule": 1.0, "mean_Å": 1.7}}, "formulas_after_protons_moved": {"PC₄H₁₀O₃": 5, "PC₄H₉O₃": 1, "PC₄H₁₁O₃": 1}, "heights_Å": [8.0, 8.1, 8.1, 8.4, 8.9, 9.0, 9.2], "spacing_Å": 3.1, "hidden_share": 1.0, "widest_opening_Å": 0.0, "dipole_e_Å": 0.7, "levels_from_the_vacuum_eV": {"highest_filled": -4.17, "lowest_empty": -2.65}}]}, "full_layer": {"criterion": "By our own criterion the layer is full once further molecules would each gain over 0.5 eV less than the first, on average. That is the least limit that we use.", "molecules": 6, "per_nm2": 5.1, "count_by_each_method_among_the_listed_coverages": {"r²SCAN+rVV10": 6, "rev-vdW-DF2": 6, "optB88-vdW": 6, "HSE06-D3(BJ)": 6, "ωB97M-V": 6}}, "values": [{"quantity": "the energy of adding the first molecule", "eV": {"r²SCAN+rVV10": -1.17, "rev-vdW-DF2": -1.15, "optB88-vdW": -1.35, "HSE06-D3(BJ)": -1.19, "ωB97M-V": -1.27}, "agreement": "The slab's 5 methods with dispersion agree on the sign, and span 0.20 eV, or 17% of r²SCAN+rVV10's value."}, {"quantity": "the mean energy of adding a molecule, up to the full layer", "eV": {"r²SCAN+rVV10": -1.53, "rev-vdW-DF2": -1.42, "optB88-vdW": -1.7, "HSE06-D3(BJ)": -1.5, "ωB97M-V": -1.55}, "agreement": "The slab's 5 methods with dispersion agree on the sign, and span 0.28 eV, or 18% of r²SCAN+rVV10's value."}], "structure": {"about": "The full layer as r²SCAN+rVV10 relaxed it, in Å, without the hydrogens on carbon. The vacuum lies along +z.", "cell_in_the_plane": [[10.87, 0.0], [0.0, 10.87]], "molecules": ["C 5.58 1.13 22.25; C 5.58 1.02 20.73; C 4.24 0.59 20.17; C 4.23 0.55 18.64; P 2.66 0.02 18.02; O 2.78 -0.05 16.45; O 2.27 -1.30 18.61; O 1.58 1.08 18.38; H 1.90 1.95 17.91", "C 10.00 12.57 22.64; C 10.35 12.48 21.16; C 9.22 11.84 20.36; C 9.53 11.75 18.87; P 8.21 11.01 17.94; O 8.79 10.78 16.51; O 7.78 9.73 18.58; O 7.02 11.98 17.80; H 7.40 12.87 17.41", "C 4.97 7.74 22.87; C 5.69 7.97 21.55; C 4.94 7.39 20.36; C 5.63 7.75 19.05; P 4.82 7.34 17.52; O 5.55 8.26 16.46; O 4.96 5.91 17.08; O 3.33 7.71 17.56; H 2.91 8.58 18.04", "C 2.39 3.69 22.81; C 3.04 4.37 21.62; C 2.28 4.13 20.32; C 2.95 4.81 19.12; P 2.18 4.30 17.59; O 2.47 5.30 16.42; O 2.65 2.93 17.19; O 0.66 4.33 17.87; H 0.12 5.08 17.30", "C 7.93 4.99 22.93; C 8.70 5.12 21.62; C 7.90 4.61 20.43; C 8.61 4.89 19.10; P 7.71 4.35 17.64; O 7.71 5.53 16.62; O 8.25 3.10 17.00; O 6.25 4.17 18.14; H 5.63 4.90 17.72", "C 11.10 8.91 22.49; C 11.50 8.01 21.33; C 10.73 8.31 20.05; C 11.15 7.34 18.95; P 10.28 7.40 17.39; O 10.91 8.53 16.48; O 10.39 6.08 16.67; O 8.80 7.76 17.61; H 8.41 8.66 18.07"], "atoms_of_the_face_that_they_are_bonded_to": "Si 3.17 4.92 14.93; Si 5.94 7.70 14.91; Si 2.24 0.49 14.95; Si 7.58 5.93 15.00; Si 10.45 8.70 14.85; Si 8.76 10.39 14.88"}, "notes_on_the_results": {"doubts": ["By r²SCAN+rVV10 this form wouldn't be taken up in 100 s at 100 Pa and then stay for a second, between 100 and 300 °C, so the layer may not form."]}, "run_times": ["search for a layer's packing with the learned potential PET-MAD and D3(BJ), 7 runs (98 to 206 atoms): 414 to 1,098 s each on 32 vCPUs (AMD EPYC).", "r²SCAN+rVV10 relaxation, with the learned potential PET-MAD choosing the steps, 3 runs (80 to 165 atoms): 51 to 344 s each on 16 vCPUs (AMD EPYC, Intel Xeon).", "r²SCAN+rVV10 single point, with a search for lower electronic states, 10 runs (80 to 199 atoms): 68 to 499 s each on 16 vCPUs (AMD EPYC, Intel Xeon).", "anneals by molecular dynamics, and relaxations with a learned potential, and not DFT, 7 runs (97 to 199 atoms): 117 to 181 s each on one shared H100.", "r²SCAN+rVV10 start of a relaxation, with the learned potential PET-MAD choosing the steps, 35 runs (97 to 199 atoms): 36 to 219 s each on 16 vCPUs (AMD EPYC, Intel Xeon).", "r²SCAN+rVV10 relaxation of a molecule in the DFT code, with the learned potential PET-MAD choosing the steps, 2 runs (2 to 19 atoms): 20 to 40 s each on 8 vCPUs (AMD EPYC).", "r²SCAN+rVV10 single point of a molecule in the DFT code, with a search for lower electronic states, 2 runs (2 to 19 atoms): 25 to 58 s each on 8 vCPUs (AMD EPYC).", "search for a layer's weakest molecule with the learned potential PET-MAD and D3(BJ) (188 atoms): 229 s on 16 vCPUs (AMD EPYC).", "rev-vdW-DF2 single point, with a search for lower electronic states, 8 runs (80 to 199 atoms): 51 to 105 s each on 16 vCPUs (AMD EPYC, Intel Xeon).", "optB88-vdW single point, with a search for lower electronic states, 8 runs (80 to 199 atoms): 45 to 515 s each on 16 vCPUs (AMD EPYC, Intel Xeon).", "HSE06-D3(BJ) single point, with a search for lower electronic states, 8 runs (80 to 199 atoms): 524 to 1,326 s each on 16 vCPUs (AMD EPYC, Intel Xeon).", "ωB97M-V single point, with a search for lower electronic states, 7 runs (80 to 199 atoms): 1,447 to 2,981 s each on 16 vCPUs (AMD EPYC).", "a run of the DFT code that needed more memory (182 atoms): 4,597 s on 16 vCPUs (Intel Xeon).", "ωB97M-V single point, with a search for lower electronic states (182 atoms): 1,112 s on 32 vCPUs (AMD EPYC).", "rev-vdW-DF2 single point of a molecule in the DFT code, with a search for lower electronic states, 2 runs (2 to 19 atoms): 15 to 37 s each on 8 vCPUs (AMD EPYC, Intel Xeon).", "optB88-vdW single point of a molecule in the DFT code, with a search for lower electronic states, 2 runs (2 to 19 atoms): 15 to 42 s each on 8 vCPUs (AMD EPYC, Intel Xeon).", "HSE06-D3(BJ) single point of a molecule in the DFT code, with a search for lower electronic states (19 atoms): 9 s on one H200.", "ωB97M-V single point of a molecule in the DFT code, with a search for lower electronic states (19 atoms): 14 s on one H200.", "HSE06-D3(BJ) single point of a molecule in the DFT code, with a search for lower electronic states (2 atoms): 15 s on 8 vCPUs (Intel Xeon).", "ωB97M-V single point of a molecule in the DFT code, with a search for lower electronic states (2 atoms): 49 s on 8 vCPUs (Intel Xeon)."]}